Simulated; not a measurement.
{"formula": "FeSiO3", "space_group": "C2/c", "property": "surface energy and band edges", "of": {"face": "(1 0 0)", "terminations": ["half a plane of Fe, with 2 O at 1.13 Å beneath it as cut", "half a plane of Fe, with 2 O at 1.13 Å beneath it as cut"]}, "method": {"name": "r²SCAN+U (U = 2.5 eV on Fe) on a slab", "program": "dft"}, "notes": ["The cut leaves half of one plane on each side, and a face that ends in a whole plane can have very different values.", "The cut breaks 20.7 Fe–O (1.98 to 2.21 Å) bonds per nm², for the two new faces together.", "The slab's two sides end in the same planes, but their atoms may lie differently, so its energy and stress are their means, and any pair of numbers has one for each.", "In the slab's middle, the orbitals that have a U started from the crystal's own filling. Near its faces they went on from a thinner slab's, which had started from that too. The free atoms were slightly shaken. The outer ions' other fillings weren't searched, and one may lie lower.", "The slab is bare and stoichiometric. A learned potential (PET-OMat) chose its cut and starting positions, from which r²SCAN+U relaxed it, with its middle held.", "The remaining notes are on the crystal's structure and ground state.", "The measured crystal that matches it was made under high pressure, and may be only metastable at normal pressure.", "In our tests on oxides, the gap in r²SCAN with a U missed measured ones by 0.5 eV on average, and was about as often too wide as too narrow.", "r²SCAN+U can choose the wrong magnetic order, or give one to a crystal that really has none."], "caution": "Some of these results are doubtful; see the notes after them.", "values": {"mean_surface_energy_J_per_m2": null, "ionisation_energy_eV": null, "electron_affinity_eV": null}, "structure": {"cell": {"a": 9.73, "b": 9.161, "c": 5.284, "beta": 108.61}, "sites": [["Fe", "4e", 0, 0.0966, 0.25], ["Fe", "4e", 0, 0.7451, 0.25], ["Si", "8f", 0.1994, 0.4145, 0.2381], ["O", "8f", 0.1206, 0.2615, 0.1305], ["O", "8f", 0.1246, 0.0865, 0.6598], ["O", "8f", 0.145, 0.4715, 0.4844]], "relaxed_in": "r²SCAN+U (U = 2.5 eV on Fe)", "starting_structure": "a calculated one from the Materials Project", "slab": {"atoms": 120, "thickness_A": 27.7, "surface_cell": {"a": 5.28, "b": 9.16, "gamma": 90.0}}}, "ground_state": {"method": "r²SCAN+U", "program": "dft", "energy_above_hull_meV_per_atom": 3, "magnetic_order": "antiferromagnetic"}, "notes_on_the_results": {"notes": ["Those differ slightly, which adds to the error of any difference between the runs, and can by itself fail a check.", "The slab, or the cell that it's set against, may not have kept the crystal's state of spins and orbitals. More than 3.5 Å below the face, neighbouring atoms move 0.5 Å against each other as the slab relaxes, so it may no longer be a piece of this crystal. So its figures are unreliable, and none is given as a value.", "The remaining notes are on the crystal's structure and ground state.", "The crystal's relaxation moved far from the starting structure."], "on_the_method": {"known_error": "None applies, since it gives no value."}}, "run_times": {"this_property": ["The learned potential PET-OMat, first guess at the structure, which DFT may not use (40 atoms): 12 s on 4 vCPUs (Intel Xeon).", "The learned potential PET-OMat, screening and relaxations of candidate slabs, 4 runs: from 1.9 min (at most 96 atoms, 1 face) to 17 min (at most 200 atoms, 10 faces) on 16 vCPUs (Intel Xeon), summing to 24 min.", "r²SCAN+U relaxation in a fixed cell, 8 runs (spin-polarised): from 75 s (40 atoms, 36 k-points, 5 steps) to 9.2 min (120 atoms, 8 k-points, cell with vacuum, 10 steps) on 16 vCPUs (AMD EPYC), summing to 39 min.", "r²SCAN+U single point, 13 runs (spin-polarised): from 9 s (40 atoms, 36 k-points) to 8.0 min (120 atoms, 12 k-points, cell with vacuum) on 16 vCPUs, summing to 25 min.", "r²SCAN+U single point (120 atoms, 66 k-points, spin-polarised, cell with vacuum): 22 min on 32 vCPUs (AMD EPYC).", "r²SCAN+U single point with band energies, 4 runs (spin-polarised): from 13 s (40 atoms, 20 k-points, bands at 1 k-point) to 6.8 min (120 atoms, 12 k-points, bands at 22 k-points, cell with vacuum) on 16 vCPUs (AMD EPYC), summing to 18 min.", "HSE06 single point with band energies (40 atoms, 20 k-points, bands at 1 k-point, spin-polarised): 1.9 min on 16 vCPUs (AMD EPYC).", "HSE06 single point, with its SCF unconverged, 3 runs (80 atoms, spin-polarised, cell with vacuum): from 18 min (3 k-points) to 31 min (6 k-points) on 16 vCPUs (AMD EPYC), summing to 68 min.", "HSE06 single point, unfinished (80 atoms, 3 k-points, spin-polarised, cell with vacuum): 20 h on 16 vCPUs (AMD EPYC).", "r²SCAN+U relaxation in a fixed cell, with its SCF unconverged (80 atoms, 8 k-points, spin-polarised, cell with vacuum): 19 min on 16 vCPUs (AMD EPYC).", "r²SCAN+U relaxation in a fixed cell (80 atoms, 8 k-points, spin-polarised, cell with vacuum, 7 steps): 40 min on 32 vCPUs (AMD EPYC).", "Together these used 405 vCPU-hours.", "These runs were for 3 cuts of its faces together."]}}